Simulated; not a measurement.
{"formula": "MnGeAs2", "space_group": "I-42d", "property": "the band gap as a Kohn–Sham gap plus an explicit derivative discontinuity", "method": {"name": "the GLLB-SC potential, starting from the crystal as relaxed in r²SCAN", "program": "GPAW 26.7.0", "run_in": "GLLB-SC", "in_general": "Kuisma and colleagues' potential (2010) models exact exchange, and jumps when an electron is added. It runs self-consistently on the ground state's structure, in any antiferromagnetic order, without spin–orbit coupling. Against measured gaps (Tran and Blaha's list, 2017), at measured cells, ours err by 0.35 eV without bias for 29 common s–p semiconductors. They average 0.8 eV too high for 19 wide-gap insulators, and 0.9 too low for four copper(I) compounds. GPAW gives the levels and the discontinuity, and our own scripts find the band edges. Any check in JDFTx uses pseudopotentials from an atomic solver of our own, since it can't read GPAW's files.", "caveats": ["GLLB-SC is erratic for antiferromagnets. In our tests Fe₂O₃'s gap lay 2.8 eV over the measured one, and those of MnO, Cr₂O₃, CoO and NiO 0.3 to 1.3 under."]}, "notes": ["GLLB-SC is erratic for antiferromagnets. In our tests Fe₂O₃'s gap lay 2.8 eV over the measured one, and those of MnO, Cr₂O₃, CoO and NiO 0.3 to 1.3 under. Where a second program found a gap too, that differed from GPAW's by up to 0.9 eV."], "caution": "Some of these results are doubtful; see the notes after them.", "structure": {"cell": {"a": 5.823, "c": 11.066}, "sites": [["Mn", "4a", 0, 0, 0], ["Ge", "4b", 0, 0, 0.5], ["As", "8d", 0.2619, 0.25, 0.125]], "relaxed_in": "r²SCAN", "starting_structure": "a calculated one from the Alexandria database"}, "values": {"band_gap_in_GLLB-SC_in_eV": 1.76, "excess_of_the_least_direct_gap_over_the_band_gap_in_GLLB-SC_in_eV": 0}, "notes_on_the_results": {"notes": ["Band gap in GLLB-SC, by GPAW, on the structure and in the magnetic order that r²SCAN gave: 1.76 eV, direct, at Γ. It began from free atoms with the ground state's moments, so a shell that has a choice of orbitals may have filled others than the ground state's.", "The Kohn–Sham levels lie 1.25 eV apart, and the derivative discontinuity raises the empty ones by 0.50 eV.", "Band gap in r²SCAN itself, by our DFT code in the ground state: 1.08 eV, indirect, from Γ to the zone-boundary point k = (0, 0, 1). Here k is in the reciprocal axes of the conventional cell.", "Moments within atomic spheres in GLLB-SC: Mn 4.56 μB (r²SCAN has 4.09)."], "on_the_method": {"caveats": ["Band gap in GLLB-SC, by GPAW, on the structure and in the magnetic order that r²SCAN gave: 1.76 eV, direct, at Γ. It began from free atoms with the ground state's moments, so a shell that has a choice of orbitals may have filled others than the ground state's."]}}, "run_times": {"this_calculation": ["GPAW, GLLB-SC ground state and band-edge search (8 atoms, 75 k-points, spin-polarised): 3.0 min on 16 vCPUs (Intel Xeon)."]}}